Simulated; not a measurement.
{"material": "amorphous N₃₉H₃₁Si₃₀ at 2.412 g/cm³", "nominal_atomic_percent": {"H": 31.0, "N": 39.0, "Si": 30.0}, "how_its_cells_were_made": "Learned potentials (NEPs) cooled 6 melts of about 127 atoms (starting temperature 4000 K) at 8.8 to 35 K/ps, at the stated density. Of several coolings of each, the amorphous one of lowest energy was annealed by the learned potential PET-MAD. The amorphous ones were 1 from NEP89 and 5 from the NEP fitted to PBEsol. VASP, in r²SCAN+rVV10 without spin, then relaxed each glass's atoms at 0 K. Springs hindered gas molecules from forming while it was hot. The density is an input. So fast a quench leaves far more dangling bonds than a real film has, and the composition may really crystallise or unmix.", "cells": 3, "density": {"method": "It's an input.", "g_per_cm3": 2.41}, "pressure": {"method": "The static pressure at that density, in r²SCAN+rVV10 by our DFT code.", "known_error": "It was within 1.5 GPa of VASP's in 19 films. It depends on the quench, and isn't a prediction of a deposited film's stress.", "gpa": 2.3}, "thermal_conductivity": {"method": "Calculated by the harmonic theory of Allen and Feldman, in r²SCAN+rVV10 without spin, by our plane-wave PAW DFT code. That relaxed each cell's atoms again at its volume, to 0.003 eV/Å, and found its force constants by perturbation theory, at 500 eV and the k-point (¼, ¼, ¼). They were interpolated to 4×4×4 wavevectors, with the long-ranged forces of the Born charges. A mode's diffusivity sums its couplings to the others by the heat flux, and we gave that sum's delta function a Gaussian's standard deviation of 1.7 to 1.8 meV, which is four spacings of the lower half of the modes. The modes have Bose–Einstein statistics, and the structure is frozen at every temperature. Anharmonicity, the long free paths of sound waves, any electrons' heat and a film's interfaces are left out.", "known_error": "It failed its check, and can read far too low. For 17 films of silicon nitride, silicon and carbon at room temperature, it gave a median 0.7 of the measured value, and 0.4 to 1.0 for eight in ten. It told them apart no better than one constant does. Hydrogenated silicon came out at a third of the measured value, and a bulk diamond-like carbon at under a tenth. Three carbon films read 0.8 to 1.5 at room temperature, and 0.4 to 0.9 at 100 K.", "numerical_tests": "In tests on ten networks' cells, more k-points moved the value at 300 K by 1% or less, and the Born charges' forces by up to 3%. Twice the atoms raised silicon's by 11%. VASP's force constants, with our own sum, agreed within about 1% in one cell.", "cautions": ["Some of these results are doubtful; see the notes after them."], "at_300_k_w_per_m_k": 0.917, "its_standard_error_over_the_cells": 0.02, "by_cell_at_300_k_w_per_m_k": {"1": 0.935, "2": 0.933, "3": 0.882}, "thermal_diffusivity_at_300_k_mm2_per_s": 0.452, "by_temperature_w_per_m_k": {"100 K": 0.374, "150 K": 0.57, "200 K": 0.718, "250 K": 0.831, "300 K": 0.917, "400 K": 1.04, "500 K": 1.11, "600 K": 1.16}, "notes_on_the_results": {"cautions": ["In cell 1, halving or doubling the Gaussian changes the value at 100 K by 12%."]}}, "minimum_thermal_conductivity": {"method": "Cahill and Pohl's formula, for comparison, with the speeds of sound from Voigt's averages of VASP's r²SCAN+rVV10 elastic constants. For those a learned potential proposed how the ions follow a strain.", "known_error": "For 17 films, the value at 300 K was a median 0.75 of the measured one, and 0.55 to 1.5 for eight in ten. It told them apart no better than one constant does.", "longitudinal_and_transverse_speeds_km_per_s": [7.79, 4.52], "at_300_k_w_per_m_k": 1.5, "at_high_temperature_w_per_m_k": 2.0}, "thermodynamics": {"method": "Our harmonic sums over the same r²SCAN+rVV10 modes of our DFT code, at constant volume.", "known_error": "They weren't checked against measurements. They leave out anharmonicity, expansion, the glass transition and the configurational entropy.", "heat_capacity_j_per_g_k": {"100 K": 0.221, "150 K": 0.395, "200 K": 0.56, "250 K": 0.71, "300 K": 0.841, "400 K": 1.05, "500 K": 1.19, "600 K": 1.29}, "vibrational_entropy_at_300_k_j_per_k_and_mole_of_atoms": 9.29, "zero_point_energy_mev_per_atom": 159.0}, "vibrations": {"method": "Our sums over the same harmonic r²SCAN+rVV10 modes and Allen–Feldman diffusivities of our DFT code, with the cells pooled. A participation ratio is 1 where all atoms share a mode's energy equally.", "known_error": "They weren't checked against measurements. In four cells of various glasses, VASP's wavenumbers agreed within about 5 cm⁻¹ (root mean square). So small a cell describes the lowest band poorly, and overstates a localised mode's participation ratio.", "columns": ["per cent of the modes", "their mean diffusivity in mm²/s", "per cent of the conductivity at 300 K", "their mean participation ratio at Γ", "per cent of the infrared intensity at Γ, by the Born charges of every cell"], "by_wavenumber_per_cm": {"0 to 200": [8.8, 0.843, 33.0, 0.32, 0.6], "200 to 400": [20.2, 0.513, 40.4, 0.39, 4.3], "400 to 600": [15.4, 0.357, 16.5, 0.34, 9.5], "600 to 800": [14.4, 0.177, 5.2, 0.25, 16.9], "800 to 1000": [18.6, 0.178, 3.9, 0.22, 42.4], "1000 to 1200": [9.5, 0.131, 0.9, 0.1, 11.3], "1200 to 1400": [2.6, 0.038, 0.0, 0.03, 2.6], "1400 to 1600": [0.3, 0.015, 0.0, 0.01, 0.8], "1600 to 1800": [0.2, 0.049, 0.0, 0.01, 1.4], "2000 to 2200": [0.6, 0.002, 0.0, 0.01, 0.7], "2200 to 2400": [3.5, 0.004, 0.0, 0.01, 3.4], "2400 to 2600": [0.4, 0.0, 0.0, 0.01, 0.2], "3200 to 3400": [1.1, 0.002, 0.0, 0.01, 2.5], "3400 to 3600": [4.4, 0.001, 0.0, 0.01, 3.4], "3600 to 3800": [0.1, 0.0, 0.0, 0.01, 0.0]}}, "dielectric_response": {"method": "Perturbation theory in r²SCAN+rVV10 by our DFT code, on a shifted 2×2×2 mesh, with the ions' part from the harmonic modes at Γ. One soft mode can dominate that part in a cell, so these are medians over every cell.", "known_error": "These weren't checked against measurements, and defect levels in a quenched cell's gap can inflate them. In 16 cells the electronic constant was a median 7% above that of a method in VASP, and the static one 11%.", "electronic_dielectric_constant": 3.85, "static_dielectric_constant": 7.36, "mean_born_charges_e": {"H": -0.02, "N": -2.22, "Si": 2.9}}, "notes_on_the_results": {"remarks": ["3 melts gave no relaxation. The relaxation stalled."]}, "run_times": ["r²SCAN+rVV10 relaxation, perturbation theory with a field and Allen–Feldman sums in our DFT code, 3 runs (126 to 128 atoms): 775 to 966 s each on 16 vCPUs (AMD EPYC)."]}